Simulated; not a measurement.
{"formula": "(H3O)2H2P2O6", "space_group": "Pccn", "property": "relaxed structure and formation energy", "method": {"name": "r²SCAN+rVV10", "program": "dft", "known_error": "On molecular and organic crystals with hydrogen in our tests, none with a Hubbard U, it put 14 formation energies 0.1 eV per atom below their measured enthalpies, and made volumes 5% too small, on average. Its competing phases and elements may have used any of our builds. Put on one zero, their energies agreed within 0.13 meV per atom in nine of ten, but about one magnetic run in fifty ended in another state."}, "notes": ["The hull is built from a list of measured and predicted phases of these elements, in the same method. Most of those were relaxed by a learned potential and then loosely by DFT, which in a few left the potential's cell as it was.", "The formation energy leaves out zero-point energy, which matters with so much hydrogen.", "The cohesive energy is relative to free atoms, and not to free molecules.", "A label such as H1 counts that element's sites, in the structure's order.", "Our list of phases has no other structure of this formula, so none was compared.", "In a crystal of molecules, the gap in r²SCAN+rVV10 was typically 35 to 45% narrower than by G₀W₀ in our tests."], "values": {"formation_energy_eV_per_atom": -1.425, "energy_above_hull_meV_per_atom": 39, "cohesive_energy_eV_per_atom": 4.12, "band_gap_eV": 6.34, "gap_is_direct": false, "least_direct_gap_eV": 6.58, "density_g_per_cm3": 1.93, "volume_Å3_per_atom": 9.46, "magnetic_order": "none", "dimensions_of_bonding": 0, "is_polar": false, "nearest_neighbours_Å": {"H–O": 1.01, "P–O": 1.52}, "neighbours": {"H1, H2, H3 and H4": "1 O at 1.01 to 1.03 Å, facing 1 O at 1.51 to 1.54 Å (O–H···O 173 to 177°)", "P": "3 O (2 at 1.52 and 1 at 1.57 Å) and 1 P at 2.18 Å", "O1": "2 H at 1.51 and 1.54 Å (bonded to other atoms) and 1 P at 1.52 Å", "O2": "1 H at 1.01 Å and 1 P at 1.57 Å", "O3": "1 P at 1.52 Å", "O4": "3 H (2 at 1.02 and 1 at 1.03 Å)"}, "lowest_mixture_of_other_formulas": [{"formula": "(H3PO4)2·H2O", "space_group": "P2_1/c", "share_of_atoms": 0.938, "formation_energy_eV_per_atom": -1.559, "structure_is_from": "the Materials Project"}, {"formula": "PH3", "space_group": "Pnma", "share_of_atoms": 0.049, "formation_energy_eV_per_atom": -0.027, "structure_is_from": "our own calculations"}, {"formula": "H2", "space_group": "I4/mmm", "share_of_atoms": 0.012, "formation_energy_eV_per_atom": -0.004, "structure_is_from": "the Materials Project"}], "energy_above_that_mixture_meV_per_atom": 39}, "measured": ["Measured at an unlisted temperature: a = 6.557 Å, b = 11.634 Å and c = 9.464 Å (Mootz and Altenburg, Acta Crystallographica B 27, 1520, 1971; COD 2106198). The relaxed volume is 5.7% smaller. In the measured cell, the relaxed fractional coordinates put every atom but H within 0.15 Å of its measured place, and every H within 0.32 Å. A measured place of H is often rough, above all where it was found with X-rays, which hardly see H and put it too near the atom that it is bonded to.", "Measured: volume 10.03 Å³/atom (diffraction)."], "structure": {"cell": {"a": 6.407, "b": 11.337, "c": 9.377}, "sites": [["H", "8e", 0.0058, 0.2229, 0.0748], ["H", "8e", 0.1297, 0.0975, 0.4203], ["H", "8e", 0.147, 0.0523, 0.8562], ["H", "8e", 0.146, 0.531, 0.8362], ["P", "8e", 0.0808, 0.7387, 0.7046], ["O", "8e", -0.0042, 0.7095, 0.0671], ["O", "8e", -0.0045, 0.6825, 0.3288], ["O", "8e", 0.036, 0.6085, 0.7264], ["O", "8e", 0.2207, 0.0239, 0.4061]], "relaxed_in": "r²SCAN+rVV10", "before_relaxation": {"source": "a measured one from the Crystallography Open Database", "space_group": "Pccn", "cell": {"a": 6.557, "b": 11.634, "c": 9.464}, "sites": [["H", "8e", 0.016, 0.231, 0.106], ["H", "8e", 0.127, 0.101, 0.402], ["H", "8e", 0.17, 0.051, 0.833], ["H", "8e", 0.18, 0.522, 0.826], ["P", "8e", 0.0853, 0.738, 0.7143], ["O", "8e", 0.001, 0.7082, 0.0814], ["O", "8e", 0.0047, 0.689, 0.34], ["O", "8e", 0.0433, 0.6116, 0.73], ["O", "8e", 0.2217, 0.0308, 0.3946]]}}, "notes_on_the_results": {"notes": ["DFT reaches this structure both by itself and after a learned potential has taken the relaxation's first steps. No distortion of lower symmetry was looked for, except any that an order of spins or orbitals brings, so the crystal may be unstable against one.", "Its volume ends 6% smaller than in the measured structure from which it began. The calculation leaves out thermal and zero-point expansion.", "The strongest bonds, judged by their lengths, form separate H₂P₂O₆ and H₃O groups, and the shortest contact between those is H–O at 1.51 Å. Between atoms other than H it is O–O at 2.53 Å.", "The formation energy is relative to H₂ molecules, black P (measured enthalpies usually start from red P or else from white P, which lies higher) and O₂ molecules.", "The relaxed crystal is itself among the listed phases, one from the Materials Project, and the Materials Project or the COD lists a sample in its space group.", "No moments survive from a start with parallel spins.", "The band gap is indirect, from the zone-boundary point k = (0.5, 0.5, 0) to Γ. The least direct gap lies at a point near k = (0.27, 0, 0). Here k is in the reciprocal axes of the conventional cell."]}, "run_times": {"relaxation_and_ground_state": ["The learned potential PET-MAD, first guess at the structure, which DFT may not use (72 atoms): 18 s on 4 vCPUs (Intel Xeon).", "r²SCAN+rVV10 single point, 2 runs (72 atoms, 12 k-points, spin-polarised): 8 to 11 s each on 16 vCPUs (AMD EPYC).", "r²SCAN+rVV10 relaxation, 3 runs (72 atoms): from 16 s (12 k-points, 11 steps) to 25 s (12 k-points, 12 steps) on 16 vCPUs (AMD EPYC), summing to 59 s.", "r²SCAN+rVV10 single point with band energies, 3 runs (72 atoms, 18 k-points): from 7 s (bands at 7 k-points) to 35 s (bands at 22 k-points) on 16 vCPUs, summing to 60 s.", "Together these used 38 vCPU-minutes."]}}